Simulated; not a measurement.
{"material": "amorphous SiO₂/largely crystalline HfO₂ with an oxide layer of Pm, at 3.6×10¹⁴ cations/cm²", "family": "thinner and thicker dipole layers between amorphous silica and largely crystalline hafnia", "design": {"dopant": "Pm", "codopant": null, "share": 50, "cations": 4}, "added_cations_1e14_per_cm2": {"Pm": 3.63}, "method": "Learned potentials made this structure. NEP89 quenched the two films, and PET-MAD relaxed them, and then, with every mass set to 25 u, melted the middle of the stack at 5000 K, held it at 3200 K for 4.5 ps, cooled it to 1400 K in 9 ps and then to 100 K, and relaxed it. r²SCAN in our DFT code at 500 eV (PAW, Γ point, dipole correction) then relaxed it for up to 12 steps, towards 0.12 eV/Å. Atoms tagged 0 stayed where the potentials put them, and those tagged 2 moved as one body. The undoped stacks' and crystalline oxides' values were calculated beforehand in our DFT code, with the same PAW files. A threshold shift is the vacuum step of a blank, which is the same stack with a layer of HfO₂, less this stack's. The learned potential is poor for open 4f shells, so it melted La in place of Pm, and only the DFT relaxation tells the two apart. There Pm is trivalent, with its 4f electrons held in the core, so their levels are left out of the gap. The blank's layer has as many cations as this one. What HSE06 adds to the blank is taken from a blank with eight. No cell was tested for whether bonds still join the silica to the hafnia.", "check_against_measurements": "At this dose the method failed its check. With La, Al and Y, mean shifts from the blank were 0.165 V off, where predicting no shift gives 0.166, though the three came out in the measured order. From the stack with no layer, which wasn't the check's zero, they were 0.05 V off. The measured values were interpolated or scaled from other doses, and the other elements and quantities are unchecked at this one. No measured shift was compared for Pm.", "limits": "There is no silicon channel, gate metal or fixed charge, and the layer was put at the interface by hand. The potentials have no explicit long-range electrostatics. PET-MAD's energies favour large dipoles more than r²SCAN's do, so it probably exaggerates differences between layers. The slab's free faces can set its gap. The melt's height is fixed by an assumed volume for each oxide, which the added thickness mostly repeats.", "note": "This is one small glass. Its step scatters from glass to glass by 0.6 to 1.2 V, depending on the layer, so only the mean of many is a prediction. A state's shares are as our DFT code divides it among the atoms, and another division would give other shares.", "caution": "Some of these results are doubtful; see the notes after them.", "zero_of_the_shifts": "The blank only adds HfO₂ to HfO₂, which should shift nothing, yet its vacuum step lies 0.21 ± 0.05 V from that of the stack with no layer, for an unknown cause. So the zero of these shifts is unsure by about that much, and those from the blank were mostly more negative than the measured ones.", "threshold_shift_of_all_cells_V": {"mean": -0.421, "standard_error": 0.082, "cells": 128, "mean_from_the_stack_with_no_layer": -0.207}, "r2SCAN": {"vacuum_step_hafnia_less_silica_eV": -0.21, "slab_gap_eV": 4.161, "highest_filled_state_shares": {"O": 0.95, "Si": 0.0, "Hf": 0.04, "Pm": 0.01}, "lowest_empty_state_shares": {"O": 0.67, "Si": 0.25, "Hf": 0.03, "Pm": 0.06}, "threshold_shift_V": -1.171, "largest_force_left_eV_per_angstrom": 0.091, "dopants": {"Pm": {"effective_coordination_number": 4.0, "oxygen_bond_angstrom": 2.291, "share_of_its_oxygens_on_Si": 0.33, "share_of_its_oxygens_on_Hf": 0.67}}, "Si_O_Si_bridges": 45, "oxygens_on_one_Si": 6, "O_O_bonds": 0}, "structure_from_the_learned_potentials": {"cell_angstrom": [10.5, 10.5, 28.0], "elements": "O O Si O O O O O O O Si O O O Si Si O O Si Si O O Si Si O O Si O Si Si O Si Si Si Si Si O Si Si O Si O Si O O O O O Si O O O O O O Si O O O O O O O Si O O Si O O O O O Hf O O Hf O O O O O Hf Hf Hf O Hf O O O O Hf O O O Hf O O Hf Hf O O O O O O O Hf O O O Hf Hf Hf O O O O O O O O Hf O O O Hf Hf Hf O Hf O Hf O O Hf O O O O Hf Hf Hf O O O O Pm Pm O O Pm Pm O O", "tags": "0101110100101101000010010111110001110000000001010000111101111101111110002112122122111122222122111122112112122111211221212211211212222112112212211111111111", "positions_angstrom": [[8.918, 8.432, 8.351], [3.22, 10.454, 12.291], [9.775, 1.052, 7.117], [7.927, 10.088, 10.148], [9.926, 8.16, 10.675], [5.578, 0.565, 11.034], [4.837, 8.443, 7.949], [8.606, 5.244, 19.241], [6.283, 1.078, 8.565], [0.777, 1.049, 6.53], [5.884, 7.403, 11.148], [5.702, 6.305, 5.52], [0.993, 10.471, 10.802], [4.932, 6.791, 9.976], [7.134, 6.383, 6.393], [1.574, 10.073, 12.288], [3.78, 4.45, 5.265], [2.109, 9.531, 5.405], [1.842, 8.138, 6.246], [5.511, 2.351, 7.919], [1.5, 8.461, 12.321], [2.535, 3.349, 7.219], [4.111, 5.93, 5.916], [7.96, 3.753, 10.385], [6.579, 3.515, 7.696], [1.547, 6.371, 11.005], [0.524, 1.237, 9.936], [3.866, 4.8, 11.771], [0.449, 7.383, 11.722], [8.567, 8.592, 9.921], [4.159, 5.885, 7.54], [8.142, 3.76, 7.418], [2.794, 3.078, 8.788], [10.367, 3.413, 12.082], [2.341, 4.971, 11.108], [9.487, 2.713, 15.031], [8.94, 2.442, 6.818], [2.239, 0.499, 6.103], [9.228, 8.556, 6.76], [8.087, 7.658, 5.991], [5.133, 6.892, 8.383], [8.111, 5.044, 6.393], [3.501, 2.99, 5.954], [4.367, 2.756, 8.988], [4.866, 2.257, 6.445], [10.362, 2.222, 11.01], [2.849, 6.98, 5.597], [6.504, 4.487, 10.588], [3.508, 9.333, 8.278], [3.264, 0.193, 7.384], [6.653, 6.576, 7.935], [2.259, 8.384, 7.815], [7.357, 7.663, 10.547], [10.015, 6.739, 12.841], [1.376, 4.059, 12.052], [4.351, 10.02, 11.213], [0.204, 7.961, 6.303], [2.43, 4.409, 9.609], [7.635, 2.169, 10.526], [5.959, 6.27, 12.324], [5.106, 8.678, 11.801], [0.76, 0.125, 13.534], [8.663, 4.085, 8.929], [6.882, 0.824, 10.069], [3.593, 9.716, 9.827], [9.018, 4.237, 11.566], [5.529, 4.695, 11.907], [1.862, 1.882, 9.308], [10.274, 3.009, 13.617], [9.102, 10.183, 6.508], [2.8, 1.732, 5.172], [9.939, 0.973, 8.737], [10.289, 8.022, 22.401], [5.294, 8.0, 18.52], [8.512, 2.765, 18.703], [6.788, 2.774, 22.404], [1.609, 5.12, 19.135], [1.541, 4.067, 22.775], [3.288, 1.299, 21.014], [6.353, 10.253, 16.896], [10.287, 9.273, 20.818], [3.288, 2.773, 22.402], [5.012, 1.345, 17.227], [10.11, 9.286, 18.666], [0.015, 10.26, 16.954], [8.799, 6.425, 17.462], [8.539, 1.628, 22.828], [3.288, 6.55, 21.016], [6.79, 6.549, 21.015], [8.537, 9.317, 22.776], [8.539, 5.436, 21.303], [8.294, 8.117, 18.403], [10.289, 6.551, 21.012], [1.537, 1.626, 22.826], [1.518, 1.156, 17.297], [10.255, 4.997, 17.21], [7.593, 8.829, 13.86], [10.169, 3.729, 18.769], [3.289, 8.023, 22.403], [5.038, 1.627, 22.827], [1.546, 10.214, 19.068], [3.28, 10.459, 17.097], [10.288, 1.3, 21.015], [5.223, 4.588, 15.358], [8.426, 3.993, 15.123], [5.039, 6.877, 22.828], [4.994, 6.401, 17.21], [6.788, 9.272, 20.819], [10.288, 4.024, 20.821], [8.521, 10.467, 19.213], [6.787, 9.413, 18.666], [6.475, 3.089, 14.98], [6.79, 8.022, 22.402], [3.37, 5.041, 17.168], [8.976, 7.337, 15.71], [5.034, 4.067, 22.776], [8.535, 4.069, 22.778], [5.367, 7.51, 15.641], [6.789, 1.3, 21.016], [5.012, 0.019, 19.143], [8.541, 6.876, 22.828], [5.038, 0.186, 21.303], [6.907, 5.575, 17.345], [1.371, 2.503, 18.757], [3.288, 4.023, 20.818], [3.307, 3.758, 18.724], [6.812, 3.883, 18.655], [1.537, 0.187, 21.3], [4.986, 5.168, 19.147], [5.038, 5.437, 21.303], [5.038, 9.317, 22.776], [8.537, 0.188, 21.303], [6.788, 4.022, 20.82], [4.995, 2.638, 18.866], [3.462, 9.165, 18.647], [1.536, 9.317, 22.774], [0.19, 7.493, 17.993], [6.526, 2.742, 16.97], [3.289, 9.271, 20.818], [10.289, 2.773, 22.404], [1.551, 6.158, 17.251], [1.538, 5.437, 21.303], [1.537, 6.876, 22.828], [2.995, 7.559, 17.593], [3.165, 2.472, 16.913], [0.212, 2.381, 16.105], [9.469, 9.796, 14.797], [5.646, 9.477, 14.691], [5.2, 1.497, 15.126], [6.008, 3.652, 13.001], [8.102, 6.384, 13.94], [3.038, 4.057, 14.973], [8.435, 1.474, 14.85], [1.738, 5.728, 15.338]]}, "structure_after_r2SCAN": {"cell_angstrom": [10.5, 10.5, 28.0], "elements": "O O Si O O O O O O O Si O O O Si Si O O Si Si O O Si Si O O Si O Si Si O Si Si Si Si Si O Si Si O Si O Si O O O O O Si O O O O O O Si O O O O O O O Si O O Si O O O O O Hf O O Hf O O O O O Hf Hf Hf O Hf O O O O Hf O O O Hf O O Hf Hf O O O O O O O Hf O O O Hf Hf Hf O O O O O O O O Hf O O O Hf Hf Hf O Hf O Hf O O Hf O O O O Hf Hf Hf O O O O Pm Pm O O Pm Pm O O", "tags": "0101110100101101000010010111110001110000000001010000111101111101111110002112122122111122222122111122112112122111211221212211211212222112112212211111111111", "positions_angstrom": [[8.918, 8.432, 8.351], [3.196, 10.472, 12.293], [9.775, 1.052, 7.117], [7.926, 10.142, 10.137], [9.938, 8.275, 10.65], [5.549, 0.575, 11.025], [4.837, 8.443, 7.949], [8.344, 5.484, 18.94], [6.283, 1.078, 8.565], [0.777, 1.049, 6.53], [5.888, 7.449, 11.149], [5.702, 6.305, 5.52], [0.942, 10.571, 10.856], [4.928, 6.845, 9.975], [7.134, 6.383, 6.393], [1.539, 10.135, 12.321], [3.78, 4.45, 5.265], [2.109, 9.531, 5.405], [1.842, 8.138, 6.246], [5.511, 2.351, 7.919], [1.43, 8.524, 12.354], [2.535, 3.349, 7.219], [4.111, 5.93, 5.916], [7.899, 3.805, 10.355], [6.579, 3.515, 7.696], [1.579, 6.507, 10.874], [0.511, 1.307, 9.933], [3.833, 4.905, 11.656], [0.452, 7.441, 11.652], [8.561, 8.651, 9.914], [4.159, 5.885, 7.54], [8.142, 3.76, 7.418], [2.794, 3.078, 8.788], [10.324, 3.561, 12.028], [2.312, 5.078, 11.025], [9.259, 2.862, 14.861], [8.94, 2.442, 6.818], [2.239, 0.499, 6.103], [9.228, 8.556, 6.76], [8.087, 7.658, 5.991], [5.133, 6.892, 8.383], [8.111, 5.044, 6.393], [3.501, 2.99, 5.954], [4.367, 2.756, 8.988], [4.866, 2.257, 6.445], [10.383, 2.401, 10.915], [2.849, 6.98, 5.597], [6.461, 4.593, 10.401], [3.508, 9.333, 8.278], [3.264, 0.193, 7.384], [6.653, 6.576, 7.935], [2.259, 8.384, 7.815], [7.357, 7.716, 10.543], [10.004, 6.664, 12.654], [1.33, 4.241, 12.03], [4.319, 10.036, 11.208], [0.204, 7.961, 6.303], [2.367, 4.414, 9.567], [7.593, 2.217, 10.526], [5.991, 6.26, 12.269], [5.077, 8.7, 11.809], [0.732, 0.216, 13.553], [8.663, 4.085, 8.929], [6.862, 0.86, 10.081], [3.567, 9.714, 9.826], [8.929, 4.318, 11.54], [5.487, 4.728, 11.743], [1.883, 1.863, 9.288], [10.247, 3.119, 13.555], [9.102, 10.183, 6.508], [2.8, 1.732, 5.172], [9.939, 0.973, 8.737], [10.029, 8.268, 22.105], [5.033, 8.278, 18.307], [8.232, 3.024, 18.41], [6.528, 3.02, 22.108], [1.364, 5.356, 18.824], [1.282, 4.313, 22.479], [3.029, 1.545, 20.718], [6.112, 10.455, 16.604], [10.027, 9.519, 20.522], [3.029, 3.018, 22.106], [4.742, 1.556, 16.926], [9.851, 9.514, 18.394], [-0.22, 10.455, 16.667], [8.542, 6.667, 17.22], [8.279, 1.874, 22.532], [3.029, 6.796, 20.72], [6.53, 6.795, 20.719], [8.277, 9.563, 22.48], [8.279, 5.682, 21.007], [8.025, 8.387, 18.082], [10.03, 6.797, 20.716], [1.278, 1.872, 22.53], [1.266, 1.376, 17.066], [9.997, 5.251, 16.925], [7.503, 8.906, 13.619], [9.918, 3.942, 18.444], [3.029, 8.269, 22.107], [4.778, 1.872, 22.531], [1.282, 10.474, 18.788], [3.021, 10.699, 16.841], [10.028, 1.546, 20.719], [4.904, 4.635, 14.793], [8.175, 4.118, 14.779], [4.779, 7.122, 22.532], [4.715, 6.726, 17.027], [6.528, 9.518, 20.523], [10.028, 4.27, 20.525], [8.27, 10.726, 18.918], [6.551, 9.688, 18.396], [6.211, 3.205, 14.651], [6.53, 8.268, 22.106], [3.158, 5.287, 16.856], [8.887, 7.565, 15.469], [4.774, 4.313, 22.48], [8.275, 4.315, 22.482], [5.077, 7.776, 15.43], [6.529, 1.546, 20.72], [4.765, 0.291, 18.841], [8.281, 7.122, 22.532], [4.779, 0.432, 21.007], [6.632, 5.82, 17.017], [1.158, 2.739, 18.52], [3.028, 4.269, 20.522], [3.04, 4.003, 18.431], [6.537, 4.127, 18.343], [1.277, 0.433, 21.004], [4.733, 5.424, 18.865], [4.778, 5.683, 21.007], [4.778, 9.563, 22.48], [8.277, 0.434, 21.007], [6.528, 4.268, 20.524], [4.714, 2.885, 18.552], [3.211, 9.422, 18.389], [1.277, 9.563, 22.478], [-0.069, 7.715, 17.787], [6.236, 2.979, 16.663], [3.029, 9.517, 20.522], [10.029, 3.019, 22.108], [1.293, 6.414, 16.969], [1.278, 5.683, 21.007], [1.277, 7.122, 22.532], [2.74, 7.803, 17.369], [2.878, 2.706, 16.574], [-0.148, 2.664, 16.086], [9.33, 9.938, 14.603], [5.59, 9.659, 14.474], [5.006, 1.576, 14.828], [5.975, 3.52, 12.625], [8.104, 6.54, 13.73], [2.73, 4.278, 14.752], [8.332, 1.542, 14.623], [1.473, 6.005, 15.071]]}, "notes_on_the_results": {"known_limit": "Where our DFT code holds a lanthanide's 4f shell in the core, it uses pslibrary's PAW files with an added f projector. That projector was set by agreement with VASP, so a repeat in VASP isn't wholly independent. "}, "run_times": ["melt and quench of 2 cells with the learned potential PET-MAD, 64 runs (154 atoms): 2,827 to 5,290 s each on 4 vCPUs (AMD EPYC).", "r²SCAN relaxation in our DFT code, 128 runs (154 atoms): 116 to 854 s each on 16 vCPUs (AMD EPYC, Intel Xeon).", "HSE06 single point in our DFT code, 4 runs (154 atoms): 492 to 603 s each on 16 vCPUs (AMD EPYC)."]}